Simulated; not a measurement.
{"formula": "C8H10CdClN5O2S2", "space_group": "P2_1", "property": "band gap", "method": {"name": "HSE06, without phonons or spin–orbit coupling, but for the values that name the coupling", "program": "dft", "known_error": "In our tests on 150 semiconductors to which it gave 1 to 4 eV, HSE06 missed the measured gap by 0.3 eV on average, and was up to about 1 eV too narrow in ionic ones."}, "values": {"band_gap_eV": 3.27, "gap_type": "direct", "valence_top_at": "Γ", "conduction_bottom_at": "Γ", "least_direct_gap_eV": 3.27, "band_gap_with_spin_orbit_eV": 3.27}, "structure": {"cell": {"a": 6.927, "b": 10.2, "c": 9.261, "beta": 106.72}, "sites": [["Cd", "2a", 0.0765, -0.0009, 0.436], ["C", "2a", 0.0117, 0.7584, 0.9627], ["C", "2a", 0.0399, 0.6641, 0.8663], ["C", "2a", 0.0718, 0.5864, 0.2824], ["C", "2a", 0.084, 0.715, 0.3683], ["C", "2a", 0.2231, 0.5901, 0.8772], ["C", "2a", 0.2819, 0.213, 0.2516], ["C", "2a", 0.3908, 0.4351, 0.7922], ["C", "2a", 0.4059, 0.6051, 0.9817], ["O", "2a", -0.0014, 0.723, 0.4706], ["O", "2a", 0.173, 0.8103, 0.3268], ["N", "2a", 0.0864, 0.4724, 0.3814], ["N", "2a", 0.1271, 0.1392, 0.2545], ["N", "2a", 0.2158, 0.494, 0.7705], ["N", "2a", 0.425, 0.3355, 0.7081], ["N", "2a", 0.4648, 0.2059, 0.3532], ["H", "2a", 0.0209, 0.3924, 0.3218], ["H", "2a", 0.0769, 0.0858, 0.8008], ["H", "2a", 0.1133, 0.793, 0.0671], ["H", "2a", 0.1857, 0.5843, 0.222], ["H", "2a", 0.2349, 0.4499, 0.4271], ["H", "2a", 0.3055, 0.2907, 0.6354], ["H", "2a", 0.4514, 0.6725, 0.0752], ["H", "2a", 0.4727, 0.1508, 0.4466], ["H", "2a", 0.4334, 0.8136, 0.2963], ["H", "2a", 0.4475, 0.7874, 0.6325], ["S", "2a", 0.2307, 0.3181, 0.0969], ["S", "2a", 0.4253, 0.9928, 0.0493], ["Cl", "2a", 0.4243, 0.0138, 0.6303]], "relaxed_in": "r²SCAN+rVV10", "starting_structure": "a measured one from the Crystallography Open Database"}, "ground_state": {"method": "r²SCAN+rVV10", "program": "dft", "energy_above_hull_meV_per_atom": 170, "band_gap_eV": 2.55, "magnetic_order": "none"}, "notes_on_the_results": {"notes": ["Spin–orbit coupling doesn't change the gap in r²SCAN on this structure, and so is taken not to change HSE06's."]}, "run_times": {"this_property": ["HSE06 single point with band energies (58 atoms, 20 k-points, bands at 6 k-points): 50 s on 32 vCPUs (AMD EPYC).", "r²SCAN single point, 2 runs (58 atoms): 12 s (20 k-points) and 33 s (72 k-points) on 16 vCPUs (AMD EPYC).", "r²SCAN single point with band energies, 2 runs (58 atoms, 20 k-points): 16 s (bands at 5 k-points) and 37 s (bands at 50 k-points) on 16 vCPUs (AMD EPYC).", "r²SCAN+SOC single point with band energies (58 atoms, 20 k-points, with a search for the band edges over many further k-points): 2.5 min on 16 vCPUs (AMD EPYC).", "Together these used 94 vCPU-minutes.", "Of these, the runs added for a study of the band edges with spin–orbit coupling (methods run: r²SCAN, r²SCAN+SOC) used 67 vCPU-minutes.", "A calculation may also rest on runs that weren't added for it."]}}